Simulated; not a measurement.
{"formula": "TiGeMoO6", "space_group": "P-31c", "property": "refractive index and optical absorption", "method": {"name": "r²SCAN+U by independent particles, moved to HSE06's gap, without excitons, local fields, phonons or spin–orbit coupling", "program": "dft", "known_error": "We have no test on magnets, and in our tests on 54 other crystals with direct gaps over 1.2 eV, it missed the refractive index measured below the gap by 3% on average."}, "notes": ["In a magnet one shift for all transitions is crude, and those within an ion's own shell, which colour many such crystals, are missing.", "The onsets share the error of HSE06's gap. In our one test on a magnet of a 4d or 5d metal HSE06's gap was about 2 eV wider than the measured one, and in 44 magnetic insulators of 3d metals it missed by 0.7 eV on average.", "The remaining notes are on the crystal's structure and ground state.", "The gap in r²SCAN+U may be too narrow, but a U on Mo or W can also open a gap in a crystal that is really a metal.", "r²SCAN+U can choose the wrong magnetic order, or give one to a crystal that really has none."], "caution": "Some of these results are doubtful; see the notes after them.", "structure": {"cell": {"a": 4.93, "c": 8.86}, "sites": [["Ti", "2c", "1/3", "2/3", 0.25], ["Ge", "2d", "2/3", "1/3", 0.25], ["Mo", "2b", 0, 0, 0], ["O", "12i", 0.01, 0.3471, 0.6334]], "relaxed_in": "r²SCAN+U (U = 1.4 eV on Ti and 2.7 eV on Mo)", "starting_structure": "a calculated one from the Alexandria database"}, "values": {"refractive_index_at_long_wavelengths": 2.43, "electronic_permittivity": 5.9, "refractive_index_at_589_nm": 2.68, "refractive_index_at_589_nm_by_polarisation": {"across c": 2.65, "along c": 2.75}, "birefringence_at_long_wavelengths": 0.034, "birefringence_at_589_nm": 0.144, "abbe_number": null, "onset_of_direct_absorption_at_1_per_μm_eV": 1.89, "onset_above_band_gap_eV": 0.31, "onset_of_direct_absorption_at_10_per_μm_eV": 2.91, "direct_absorption_at_589_nm_per_μm": 1.7, "efficiency_of_an_ideal_solar_cell_0.5_μm_thick_by_direct_absorption_percent": 15.9}, "ground_state": {"method": "r²SCAN+U", "program": "dft", "energy_above_hull_meV_per_atom": 80, "magnetic_order": "antiferromagnetic"}, "notes_on_the_results": {"notes": ["Every transition is moved up by 0.23 eV, which makes the least direct gap 1.58 eV, as in HSE06. That is also its band gap.", "The transition across r²SCAN+U's least direct gap is forbidden or nearly so: its Kane energy 2|p|²/m is under 0.01 eV. The first transition at that point whose mean Kane energy is 1 eV or more lies 2.86 eV higher.", "Direct absorption that is under 1 per μm, but can still matter in a thick piece, begins at the least direct gap of 1.58 eV.", "The polarisations' onsets lie close together: their spread, from where one reaches 1 per μm to where all do, is 0.06 eV.", "Up to 9 eV, the mean ε₂, smoothed by 0.1 eV, has peaks of 0.56 at 2.2 eV, 4.9 at 3.1 eV, 5.1 at 5.0 eV and 6.5 at 8.0 eV.", "Light of 589 nm lies above the direct gap, so the index there is the real part of a complex one, which we haven't tested and which can change fast with the wavelength. The mean index rises by 0.1903 from 656 to 486 nm, for an Abbe number of 8.9, which doesn't count, since the crystal absorbs at or near those wavelengths.", "Sunlight (AM1.5G) offers 26.2 mA/cm² above the band gap of 1.58 eV, of which a film 500 nm thick on a mirror, with no reflection at its front, absorbs 13.7. With only the radiative loss of a perfect absorber with that gap, a film's efficiency would be 15.9%.", "The order of its spins splits polarisations that the given structure makes alike, so the spread of the onsets is unsure, and the birefringence may owe something to that order.", "HSE06 can hold up moments and open a false gap in a compound of a 4d or 5d metal that is really a metal, as many ruthenates and molybdates are."]}, "run_times": {"this_property": ["HSE06 single point with band energies, 2 runs (36 atoms, 24 k-points, bands at 8 k-points, spin-polarised): 2.6 to 3.4 min each on 16 vCPUs (AMD EPYC).", "PBEsol+U single point, 2 runs (36 atoms, 12 k-points, spin-polarised): 19 to 22 s each on 4 vCPUs (AMD EPYC).", "PBEsol+U search for the lowest filling of the orbitals (36 atoms, 12 k-points, spin-polarised, light settings): 2.9 min on 4 vCPUs (AMD EPYC).", "r²SCAN+U single point with independent-particle optics (36 atoms, 160 k-points, 282 bands, k·p interpolation between the k-points, spin-polarised): 3.5 min on 16 vCPUs (AMD EPYC).", "r²SCAN+U single point with independent-particle optics (36 atoms, 160 k-points, 1 k-point for the optics, 84 empty bands, spin-polarised): 2.1 min on 16 vCPUs (AMD EPYC).", "Together these used 3.3 vCPU-hours."]}}